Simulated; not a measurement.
{"formula": "CsEr2Cu3S5", "space_group": "Cmcm", "property": "dielectric response", "method": {"name": "r²SCAN perturbation theory, at 0 K", "program": "our DFT code", "known_error": "In our tests against measurements, in r²SCAN, electronic permittivities over 5, in transition metals' compounds, were typically 16% too high (12 crystals), but no tested crystal had 4f in the core without being an oxide."}, "notes": ["Our six compounds of Cu had electronic permittivities 15 to 38% too high.", "The indices and the reflectance, at normal incidence, hold well below the gap and above the vibrations, and the polarisability is by Clausius and Mossotti's relation. A single permittivity is a mean over directions, and the single index and the reflectance follow from the mean electronic permittivity. The principal indices are listed lowest first, and the birefringence is their spread.", "Tensors have x along a and y in the plane of a and b, and a Born tensor is that of the atom at its site's listed position, with a row for each direction of the field. An element's sites are numbered in the structure's order.", "The listed frequencies are harmonic, at Γ and transverse, with each degenerate set given once, and a negative one is imaginary. Stability away from Γ wasn't calculated.", "The remaining notes are on the crystal's structure and ground state.", "Er is calculated as trivalent, with its 4f electrons held in the core, so their moment and levels are left out. Its PAW file is pslibrary's, regenerated with an added f projector that was set by agreement with VASP.", "r²SCAN puts Cu's and Ag's filled d levels too high, so such a compound's gap is typically 0.6 to 1.1 eV too narrow, and can close."], "caution": "Some of these results are doubtful; see the notes after them.", "values": {"static_permittivity": null, "electronic_permittivity": 6.98, "ionic_permittivity": null, "refractive_index": 2.64, "principal_refractive_indices": [2.59, 2.646, 2.691], "birefringence": 0.101, "reflectance_below_the_gap": 0.203, "electronic_polarisability_Å3_per_formula_unit": 36.3, "static_permittivity_tensor": null, "electronic_permittivity_tensor": [[7.0, 0, 0], [0, 6.71, 0], [0, 0, 7.24]], "born_charges_e": [{"site": "Cs", "mean": 1.46, "tensor": [[1.06, 0, 0], [0, 1.61, 0], [0, 0, 1.73]]}, {"site": "Er", "mean": 3.91, "tensor": [[4.27, 0, 0], [0, 3.35, -0.82], [0, -0.1, 4.11]]}, {"site": "Cu1", "mean": 0.71, "tensor": [[0.38, 0, 0], [0, 0.53, 0], [0, 0, 1.22]]}, {"site": "Cu2", "mean": 0.7, "tensor": [[0.73, 0, 0], [0, 0.68, 0.14], [0, 0.15, 0.69]]}, {"site": "S1", "mean": -2.27, "tensor": [[-1.37, 0, 0], [0, -1.56, 0], [0, 0, -3.87]]}, {"site": "S2", "mean": -2.31, "tensor": [[-2.75, 0, 0], [0, -2.07, -0.27], [0, -0.3, -2.11]]}, {"site": "S3", "mean": -2.26, "tensor": [[-2.28, 0, 0], [0, -2.26, -0.08], [0, 0.36, -2.24]]}], "infrared_active_frequencies_cm-1": [-57, 43, 57, 59, 67, 82, 84, 86, 90, 91, 103, 121, 126, 181, 197, 205, 223, 225, 252, 252, 259, 282, 283, 304, 319, 342], "permittivity_that_each_adds": null, "other_optical_frequencies_cm-1": [-40, 37, 44, 51, 68, 69, 71, 76, 80, 81, 81, 85, 86, 91, 92, 100, 102, 120, 130, 130, 200, 205, 215, 217, 217, 238, 242, 251, 252, 252, 252, 269, 269, 294, 304, 327, 342], "highest_polar_longitudinal_frequency_cm-1": 345}, "structure": {"cell": {"a": 3.925, "b": 13.977, "c": 16.665}, "sites": [["Cs", "4c", 0, 0.0634, 0.25], ["Er", "8f", 0, 0.1929, 0.5921], ["Cu", "4c", 0, 0.3445, 0.25], ["Cu", "8f", 0, 0.4173, 0.5364], ["S", "4c", 0, 0.7692, 0.25], ["S", "8f", 0, 0.1695, 0.0676], ["S", "8f", 0, 0.4366, 0.1084]], "relaxed_in": "r²SCAN", "starting_structure": "a measured one from the Crystallography Open Database"}, "ground_state": {"method": "r²SCAN", "program": "our DFT code", "energy_above_hull_meV_per_atom": 0, "magnetic_order_without_4f_moments": "none"}, "notes_on_the_results": {"notes": ["The static permittivity is too unsure to count as a result. A vibration at Γ is imaginary, at 57i cm⁻¹, so in r²SCAN the crystal would distort, unless zero-point motion or heat holds it. The ions' response holds only at a minimum. Moving the atoms along the vibration at 57i cm⁻¹ would lower the space group to Cmc2_1. From the electrons and the real vibrations alone, the static permittivity would be 13.8 along a, 11.2 along b and 14.6 along c, with a mean of 13.2. That leaves out a polar vibration that came out imaginary or at zero, so a real crystal's value may be far higher for a field along that vibration's dipole.", "The lowest optical vibration's kinetic energy is 85% Cu, and the highest one's 73% S and 27% Cu.", "By site, the lowest vibration's kinetic energy is 84% Cu1.", "The structure's symmetry forbids piezoelectricity."]}, "run_times": {"this_property": ["Our DFT code, r²SCAN DFPT Γ-point phonons, permittivity and Born charges with their ground state (22 atoms, 48 k-points, 336-point k-mesh for the field's response in a reduced basis): 59 min on 16 vCPUs (Intel Xeon)."]}}